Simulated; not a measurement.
{"formula": "In2AlAsSe3", "space_group": "Cm", "property": "Bader charges", "method": {"name": "r²SCAN+rVV10, with Bader's analysis of the density", "program": "our DFT code", "known_error": "In our tests on over 100 crystals, our DFT code's and VASP's mean charges of an element differed by 0.01 e in the median, and by about 0.3 e at most, in perchlorates, where our DFT code's match a calculation with all the electrons."}, "notes": ["Sites are numbered by element in the order of the structure's list, and are given only where an element's atoms differ by 0.05 e or more.", "A Bader charge is not an oxidation state: in a salt it's usually smaller, and in an alloy it also counts how the atoms share the space.", "Our own script averages the atoms' charges, and gives any maximum of the density on a bond between two like atoms of a non-metal or metalloid to those atoms."], "caution": "The crystal's structure or ground state is in some doubt; see the notes after the results.", "structure": {"cell": {"a": 13.566, "b": 4.05, "c": 7.021, "beta": 99.1}, "sites": [["In", "2a", 0, 0, 0], ["In", "2a", 0.2593, 0, 0.727], ["Al", "2a", 0.4927, 0, 0.4939], ["As", "2a", 0.0625, 0, 0.6678], ["Se", "2a", 0.3204, 0, 0.4061], ["Se", "2a", 0.5778, 0, 0.211], ["Se", "2a", 0.8061, 0, 0.9679]], "relaxed_in": "r²SCAN+rVV10", "starting_structure": "a calculated one, made by putting other elements into a structure from the Materials Project or the Crystallography Open Database and relaxing it with the learned potential PET-OMat"}, "values": {"mean_charges_e": {"In": 1.04, "Al": 2.15, "As": -1.41, "Se": -0.94}, "charges_of_unlike_sites_e": {"Se1": -1.08, "Se2": -1.0, "Se3": -0.74}, "mean_basin_volumes_Å3": {"In": 21.4, "Al": 6.9, "As": 35.0, "Se": 35.3}}, "ground_state": {"method": "r²SCAN+rVV10", "program": "our DFT code", "energy_above_hull_meV_per_atom": 34, "magnetic_order": "none"}, "notes_on_the_results": {"notes": ["The remaining notes are on the crystal's structure and ground state.", "At its size, the gap in r²SCAN+rVV10 is typically 20 to 40% too narrow, by our tests, and can be under half the real one."]}, "run_times": {"this_property": ["Our DFT code, r²SCAN+rVV10 single point with Bader charges (7 atoms, 225 k-points): 38 s on 4 vCPUs (AMD EPYC)."]}}